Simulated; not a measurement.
{"formula": "La2Pt3AgSn4", "space_group": "P-4m2", "property": "Bader charges", "method": {"name": "r²SCAN, with Bader's analysis of the density", "program": "our DFT code", "known_error": "In our tests on over 100 crystals, our DFT code's and VASP's mean charges of an element differed by 0.01 e in the median, and by about 0.3 e at most, in perchlorates, where our DFT code's match a calculation with all the electrons."}, "notes": ["Sites are numbered by element in the order of the structure's list, and are given only where an element's atoms differ by 0.05 e or more.", "A Bader charge is not an oxidation state: in a salt it's usually smaller, and in an alloy it also counts how the atoms share the space.", "Our own script averages the atoms' charges, and gives any maximum of the density on a bond between two like atoms of a non-metal or metalloid to those atoms.", "Electrons between the atoms, as in an electride, count as an atom's unless the density has a maximum there.", "The values leave out spin–orbit coupling."], "values": {"mean_charges_e": {"La": 1.62, "Pt": -1.42, "Ag": -0.42, "Sn": 0.36}, "charges_of_unlike_sites_e": {"Pt1": -1.23, "Pt2": -1.52, "Sn1": 0.51, "Sn2": 0.5, "Sn3": 0.21}, "mean_basin_volumes_Å3": {"La": 23.4, "Pt": 26.4, "Ag": 20.8, "Sn": 20.9}}, "structure": {"cell": {"a": 4.612, "c": 10.837}, "sites": [["La", "2g", 0, 0.5, 0.2463], ["Pt", "1a", 0, 0, 0], ["Pt", "2g", 0, 0.5, 0.6254], ["Ag", "1b", 0.5, 0.5, 0], ["Sn", "1c", 0.5, 0.5, 0.5], ["Sn", "1d", 0, 0, 0.5], ["Sn", "2g", 0, 0.5, 0.8671]], "relaxed_in": "r²SCAN", "starting_structure": "a calculated one from the Alexandria database"}, "ground_state": {"method": "r²SCAN", "program": "our DFT code", "energy_above_hull_meV_per_atom": 18, "magnetic_order": "none"}, "run_times": {"this_property": ["Our DFT code, r²SCAN single point with Bader charges (10 atoms, 384 k-points): 40 s on 4 vCPUs (AMD EPYC)."]}}